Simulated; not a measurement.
{"formula": "Sc5Rh2In4", "space_group": "Pbam", "property": "vacancy", "of": {"defect": "Sc vacancy", "site": ["Sc", "2a", 0, 0, 0], "charge": 0}, "method": {"name": "r²SCAN supercell, relaxed in a fixed cell", "program": "dft", "known_error": "In 25 pure metals the vacancy's energy was 0.3 eV from the measured one on average and up to 1.1 eV off; no alloy or metallic compound was checked, and of magnetic compounds only two oxides, whose O vacancies were 0.3 and 0.9 eV too high."}, "notes": ["It is in a supercell of 88 atoms that repeats every 10.2 Å.", "In the compound the chemical potential of Sc is at most its element's, and wherever it is lower, the vacancy costs less by as much.", "An element's sites are numbered in the order in which the structure lists them."], "values": {"formation_energy_with_its_atom_put_in_its_element_eV": 1.72, "the_same_with_no_atom_moved_eV": 1.82, "element_as": "hcp Sc (space group P6_3/mmc, ferromagnetic in r²SCAN, unlike the real metal; the moments lower that metal by about 40 meV per Sc atom)", "change_of_net_moment_muB": 0.0}, "structure": {"cell": {"a": 7.665, "b": 17.56, "c": 3.345}, "sites": [["Sc", "2a", 0, 0, 0], ["Sc", "4g", 0.1241, 0.4138, 0], ["Sc", "4g", 0.2436, 0.7212, 0], ["Rh", "4h", 0.0381, 0.306, 0.5], ["In", "4h", 0.0678, 0.8504, 0.5], ["In", "4h", 0.2033, 0.5672, 0.5]], "relaxed_in": "r²SCAN", "starting_structure": "a calculated one from the Materials Project"}, "ground_state": {"method": "r²SCAN", "program": "dft", "energy_above_hull_meV_per_atom": 0, "magnetic_order": "none"}, "notes_on_the_results": {"notes": ["Of the sites that DFT relaxed, the cheapest is Sc1.", "Relaxing moves the nearest atoms: 8 In by 0.03 Å inwards on average; 4 Sc by 0.05 Å inwards on average.", "A learned potential (PET-OMat) gave DFT its first guesses, and found no other low minimum by pushing the atoms around this vacancy. Also relaxed: Sc2, 0.96 eV higher (its largest move is In's 0.18 Å). That comparison is only on the relaxation's coarser k-points. A further site was relaxed only with that potential, which puts Sc3 higher, though it can misrank them."]}, "run_times": {"this_property": ["The learned potential PET-OMat, relaxations of a supercell with a vacancy (87 atoms, 3 defect positions): 47 s on 16 vCPUs (AMD EPYC).", "r²SCAN relaxation in a fixed cell (87 atoms, 8 k-points, 4 steps): 5 s on one H100 GPU.", "r²SCAN relaxation in a fixed cell, 2 runs (8 k-points): 33 s (88 atoms, 4 steps) and 2.0 min (87 atoms, 5 steps) on 16 vCPUs.", "r²SCAN single point, 8 runs: from 15 s (22 atoms, 32 k-points) to 20 min (87 atoms, 8 k-points, spin-polarised) on 4 vCPUs, summing to 37 min.", "r²SCAN single point (87 atoms, 96 k-points): 7 s on one H100 GPU.", "Together these used 3.4 vCPU-hours and 13 s of an H100.", "Its runs, timed or not, include those on the perfect crystal, but not any shared ones behind its element's energy."]}}